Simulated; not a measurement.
{"formula": "CaBi2S4", "space_group": "Cmcm", "property": "Bader charges", "method": {"name": "r²SCAN+rVV10, with Bader's analysis of the density", "program": "our DFT code", "known_error": "In our tests on over 100 crystals, our DFT code's and VASP's mean charges of an element differed by 0.01 e in the median, and by about 0.3 e at most, in perchlorates, where our DFT code's match a calculation with all the electrons."}, "notes": ["Sites are numbered by element in the order of the structure's list, and are given only where an element's atoms differ by 0.05 e or more.", "A Bader charge is not an oxidation state: in a salt it's usually smaller, and in an alloy it also counts how the atoms share the space.", "Our own script averages the atoms' charges, and gives any maximum of the density on a bond between two like atoms of a non-metal or metalloid to those atoms.", "The values leave out spin–orbit coupling.", "The remaining notes are on the crystal's structure and ground state.", "Without spin–orbit coupling, the gap in r²SCAN+rVV10 of a compound of Pb, Bi or Po can be far wider than the real one, as it is in PbTe and Bi₂Te₃.", "With spin–orbit coupling a gap in r²SCAN+rVV10 is usually too narrow, so it needn't be nearer the real one than the gap without."], "values": {"mean_charges_e": {"Ca": 1.55, "Bi": 1.4, "S": -1.09}, "charges_of_unlike_sites_e": {"S1": -1.04, "S2": -1.14, "S3": -1.09}, "mean_basin_volumes_Å3": {"Ca": 14.2, "Bi": 21.4, "S": 29.3}}, "structure": {"cell": {"a": 3.94, "b": 13.119, "c": 13.495}, "sites": [["Ca", "4c", 0, 0.1151, 0.25], ["Bi", "8f", 0, 0.366, 0.0739], ["S", "4a", 0, 0, 0], ["S", "4c", 0, 0.4659, 0.25], ["S", "8f", 0, 0.2766, 0.6217]], "relaxed_in": "r²SCAN+rVV10", "starting_structure": "a calculated one from the Alexandria database"}, "ground_state": {"method": "r²SCAN+rVV10", "program": "our DFT code", "energy_above_hull_meV_per_atom": 49, "magnetic_order": "none"}, "run_times": {"this_property": ["Our DFT code, r²SCAN+rVV10 single point with Bader charges (14 atoms, 180 k-points): 12 s on 16 vCPUs (AMD EPYC)."]}}